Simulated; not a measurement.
{"formula": "Ca2NiRuSi2", "space_group": "P-4m2", "property": "optical response and colour of a metal", "method": {"name": "r²SCAN", "program": "dft", "known_error": "In our tests on 21 metals, its reflectance near 633 nm missed the measured one by 4 percentage points in the median, but by 19 to 28 in copper, TiN and AuAl₂, and in an earlier test by 38 in VN."}, "notes": ["The spectrum is that of independent particles, without local fields or spin–orbit coupling. The free electrons' damping isn't calculated, but taken as 0.1 eV. The transitions between bands are smeared by 0.1 eV, and their lifetimes, which would smooth peaks and dips, are left out.", "A reflectance is a flat surface's at normal incidence, and the colour is that of its mirror reflection in daylight. They and ε are means over polarisations. The film is free-standing and has that mean ε, and the sunlight is AM1.5G. The sphere is far smaller than the wavelength, and a value for a range is a mean over photon energy. The dip is the lowest clear local minimum from 390 to 750 nm, and its place is only rough.", "The lowest plasmon is taken as the first energy at which ε₁ rises through zero with an ε₂ under 2, or under 5 if that zero is sharp. The strongest peak of energy loss can lie far higher. Over 8 eV ε₁ often grazes zero, so the plasmon can be many eV wide, and another zero could have counted. Its energy hasn't been tested against measurement."], "structure": {"cell": {"a": 4.032, "c": 6.996}, "sites": [["Ca", "2g", 0, 0.5, 0.328], ["Ni", "1a", 0, 0, 0], ["Ru", "1b", 0.5, 0.5, 0], ["Si", "2g", 0, 0.5, 0.8208]], "relaxed_in": "r²SCAN", "starting_structure": "a calculated one from the Open Quantum Materials Database"}, "values": {"unscreened_plasma_energy_of_free_electrons_eV": 3.53, "least_unscreened_plasma_energy_over_polarisations_eV": 3.42, "polarisation_of_plasmon_and_onset": "none, as they are those of the mean ε", "lowest_plasmon_eV": 15.48, "interband_onset_eV": null, "reflectance_percent": {"450 nm": 37, "550 nm": 52, "633 nm": 53, "650 nm": 54}, "permittivity_at_633_nm": {"ε1": -3.3, "ε2": 14}, "dip_in_reflectance": {"wavelength_nm": 430, "reflectance_percent": 34}, "interband_ε2": {"0.5 eV": 27, "0.75 eV": 18, "1 eV": 25, "1.25 eV": 25, "1.5 eV": 26, "2 eV": 13, "3 eV": 9.2, "5 eV": 6.2}, "plasmonic_quality_−ε1/ε2_at_633_nm": 0.24, "colour_CIELAB": {"L*": 76, "a*": -3, "b*": 15, "C*": 15}, "sunlight_absorbed_by_an_opaque_piece_percent": 48, "daylight_through_a_10_nm_film_percent": 35, "width_of_hyperbolic_range_eV": 0.0, "absorption_of_a_small_sphere_in_water_um2_per_um3": {"400 to 700 nm": 23, "700 to 1350 nm": 5.8}, "mean_interband_ε2_from_800_to_2500_nm": 23}, "ground_state": {"method": "r²SCAN", "program": "dft", "energy_above_hull_meV_per_atom": 23, "magnetic_order": "none"}, "notes_on_the_results": {"notes": ["The free electrons' plasma energy is 3.53 eV (3.6 across c and 3.4 along c). The mean ε₁ first rises through zero at 0.71 eV, but with an ε₂ of 20 that is too damped to count as a plasmon. The lowest zero that is sharp, or has little loss, is the plasmon at 15.48 eV.", "Up to 8 eV, the mean ε₂ of the transitions between bands has local peaks of 28 at 0.4 eV and 28 at 1.4 eV. It is already over 1 at 0.3 eV, the lowest energy that is looked at, so no onset is given. A clear window, in which it stays under 1 just above the plasmon, is looked for only where the plasmon lies under 5 eV.", "At 633 nm, depending on the polarisation, it reflects 54% across c and 52% along c, a contrast of 2 points.", "Between 0.5 and 5 eV, a small sphere of it in water absorbs with its most prominent peak at 2.48 eV, where its cross-section for each volume is 31 μm² per μm³ and ε is −0.68 + 4.5i for the polarisation that absorbs most. By 5 eV that cross-section has risen further, to 65. The sphere's plasmon needs ε₁ near −3.5 and a small ε₂.", "From 2.95 eV to 5.62 eV, ε₁ is negative for one polarisation and positive for another, and that is the widest of several such stretches. But to count as hyperbolic it has to be larger in size than ε₂ in both, and no such range is 0.05 eV wide. Within that stretch it comes nearest at 3.64 eV, where ε is −2.4 + 6.8i across c and 5.3 + 6.8i along c."]}, "run_times": {"this_property": ["r²SCAN single point with independent-particle optics (6 atoms, 512 k-points, 86 bands, k·p interpolation between the k-points): 58 s on 4 vCPUs (AMD EPYC)."]}}